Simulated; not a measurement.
{"formula": "Ag3SbS3", "space_group": "P2_1/c", "property": "large polarons", "method": {"name": "r²SCAN, by Fröhlich's model and Feynman's solution of it, from the band masses, the Born charges and the vibrations at Γ", "program": "dft", "known_error": "In our tests on six simple semiconductors and halides, the electrons' coupling lay within 20% of the value that follows from measurements in five (listed by Devreese, arXiv:cond-mat/0004497) and was half of it in CuCl (whose measured phonon we took from memory), and holes, edges of d or f bands and compounds of Pb, Bi or Po weren't tested."}, "notes": ["Spin–orbit coupling is left out. Where an edge is made of the levels of Sb, other than s levels, it can change that carrier's mass severalfold, and the other values change with the mass.", "Masses are in electron masses, at the polar phonons' energy from each band edge, and α is the Fröhlich coupling. The model leaves out short-range forces, which can trap a carrier whatever its α.", "Here k is in the reciprocal vectors of the cell that is given.", "The remaining notes are on the crystal's structure and ground state.", "r²SCAN puts Cu's and Ag's filled d levels too high, so such a compound's gap is typically 0.6 to 1.1 eV too narrow, and can close."], "caution": "Some of these results are doubtful; see the notes after them.", "structure": {"cell": {"a": 6.91, "b": 16.024, "c": 6.275, "beta": 116.4}, "sites": [["Ag", "4e", 0.0161, 0.2428, 0.3038], ["Ag", "4e", 0.0959, 0.5999, 0.5344], ["Ag", "4e", 0.424, 0.1888, 0.202], ["Sb", "4e", 0.3018, 0.0527, 0.6727], ["S", "4e", 0.0367, 0.6359, 0.9487], ["S", "4e", 0.2752, 0.0556, 0.2651], ["S", "4e", 0.4517, 0.6689, 0.6355]], "relaxed_in": "r²SCAN", "starting_structure": "a measured one from the Crystallography Open Database"}, "values": {"electron_frohlich_coupling": null, "electron_polaron_binding_meV": null, "electron_polaron_mass_m_e": null, "hole_frohlich_coupling": null, "hole_polaron_binding_meV": null, "hole_polaron_mass_m_e": null, "mean_longitudinal_polar_phonon_meV": null}, "ground_state": {"method": "r²SCAN", "program": "dft", "energy_above_hull_meV_per_atom": 0, "magnetic_order": "none"}, "notes_on_the_results": {"notes": ["A polar vibration is so soft that the coupling depends on small errors in the forces. The lowest polar one lies at 19 cm⁻¹, and its kinetic energy is 57% Ag, 26% Sb and 17% S. Adding (2.5 meV)² to the square of each vibration's energy changes the coupling by more than our limit of 8%.", "ε∞ is 8.27 and ε₀ is 14.6, and 1/ε∞ − 1/ε₀, as a mean over directions, is 0.0520. The longitudinal polar modes that screen most lie between 5 and 41 meV. One mean stands for them only roughly. Of all this, only ε∞ counts as a value.", "Electrons, at Γ: the conductivity mass is 0.55, and α uses ⟨√m⟩² = 0.60. Summed over the polar modes, α is 1.31, and with a mean phonon of 16 meV the length √(ħ/2mω) is 19.8 Å. The polaron is bound by 21.3 meV, and its mass is 0.72. With the band's anisotropy, the coupling is taken to add to the polaron's mass as α = 1.47 would in a round band. By direction and band, the masses run from about 0.38 to 1.7 or more, so one mass stands for them only roughly. None of these numbers for the electrons counts as a value, since they rest on that soft vibration, and since in r²SCAN another valley at a point near k = (0.61, 0, −0.28), or a flat stretch of the band, lies within 0.05 eV of their edge, and the model leaves that out.", "Holes, at a point near k = (0.3, 0, 0.27): the conductivity mass is 0.84, and α uses ⟨√m⟩² = 0.87. Summed over the polar modes, α is 1.56, and with a mean phonon of 16 meV the length √(ħ/2mω) is 16.5 Å. The polaron is bound by 25.5 meV, and its mass is 1.1. None of these numbers for the holes counts as a value, since they rest on that soft vibration, and since in r²SCAN another valley at the zone-boundary point k = (0.5, 0.5, −0.5), or a flat stretch of the band, lies within 0.05 eV of their edge, and the model leaves that out.", "The lowest vibration at Γ, at 19 cm⁻¹, is too near zero to tell whether the crystal would distort."]}, "run_times": {"this_property": ["r²SCAN DFPT Γ-point phonons, permittivity and Born charges with their ground state (28 atoms, 24 k-points, further k-points of its own for the field's response): 6.4 min on 16 vCPUs (AMD EPYC).", "r²SCAN DFPT Γ-point phonons with their ground state (28 atoms, 96 k-points): 7.9 min on 16 vCPUs (AMD EPYC).", "r²SCAN single point with band energies, 7 runs (28 atoms, 16 k-points): from 11 s (bands at 10 k-points) to 91 s (bands at 197 k-points) on 16 vCPUs (AMD EPYC), summing to 3.5 min.", "r²SCAN single point with band energies (28 atoms, 16 k-points, bands at 1 k-point): 21 s on 4 vCPUs (AMD EPYC).", "Together these used 4.8 vCPU-hours."]}}